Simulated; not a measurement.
{"property": "nucleation of a metal on a surface: a small cluster, flat against heaped", "metal": "Ru", "atoms": 5, "substrate": "bare monoclinic WO₃(001)", "series": ["Ru clusters on bare monoclinic WO₃(001), by the number of atoms", "Clusters of 5 atoms on bare monoclinic WO₃(001), by the metal", "Clusters of 5 Ru atoms, by the substrate"], "slab": "The slab was cut from the bulk crystal, with 4 layers of octahedra, of which the lowest 2 are held. Half of the outer W keep their upright O. Its back is bare and relaxed. Its cell has 128 atoms. The crystal's relaxed lattice is up to 2.5% from the measured one (Acta Cryst. B 25, 1420), and the slab's W planes lie 3 to 4% further apart than in that relaxed crystal. A metal can give electrons to this oxide's low empty band. Its energies would then depend more on the cell, the k-mesh and any self-trapping, which weren't tested here.", "method": "Plane-wave PAW DFT, with a dipole correction, a 2×2 k-mesh and 0.03 eV of Gaussian smearing, from which the energies are extrapolated to none. r²SCAN+rVV10 (cutoff 570 eV) chose the structures. PBEsol (510 eV) and rev-vdW-DF2 (510 eV) relaxed those again wherever they give a value, with no wider search. All are on r²SCAN+rVV10's lattice. In the DFT code each final energy had a search for lower electronic states with collinear spins, which doesn't try every magnetic order. There is no spin–orbit, zero-point or thermal term, and no vibrations were calculated. The free atom is in each method's lowest state, which needn't be the real atom's.", "search": "The learned potentials PET-MAD-S v1.6.0 and PET-OMat-S v1.0.0 (with D3) and a third one relaxed 650 random, grown and altered starts, some of them as deep as the lone adatom, and any that split or came within 4.3 Å of its periodic image was dropped. r²SCAN+rVV10 at 450 eV on a 1×1 k-mesh shifted off Γ began to relax 36 of their low structures, and went on with 9, of which 4 had the full settings. A potential also chose some of the relaxations' steps, but every structure here ends on DFT's own forces (at most 0.06 eV/Å, or 0.08 in the other relaxed methods).", "definitions": "A cluster is heaped if an atom sits on top of others, or stands over 1.2 Å above one and clearly further from the slab, so an upright one counts. Any other is called flat, and can be tilted, puckered or even three-dimensional. Either may be a saddle. One under which a bond of the slab has parted counts apart, as reacted. Reactions, alloying and defects weren't searched for. But for their difference, the energies are of the lower of flat and heaped, and a positive binding is a gain.", "known_errors": "This method missed our own marks against measurements. In r²SCAN+rVV10, dimers' binding on metals had a median error of 47% (0.09 eV; always guessing the measured median gives 34%), too strong in 6 of 14, with the right sign in 10 of 11 changes over 0.1 eV. Lone atoms' binding, nearly all on metals, had a median error of 26% (0.53 eV; always guessing the measured median gives 15%), too strong in 21 of 26, with the right sign in 48 of 62 changes over 0.1 eV. Whether the flat cluster of six is the lower gave the observed wetting in 50 of 59 pairs, and wrongly said 'wets' in 9 and 'does not wet' in 0, while guessing that metals alone are wetted gets 50. No nitride, silica or passivated face was among these. A search of twice the effort from another seed, on 25 random pairs of this sort, ended over 0.1 eV lower for 8 of 129 structures and as much higher for 1 (by at most 1.2 eV, or 11% of that one's binding against free atoms). It found 6 forms that the first hadn't, and missed 3. With a denser mesh (and a metal one layer thicker) or a wider sheet, the binding per atom of 12 clusters of four against free atoms moved by at most 0.09 eV (2%). Heaped less flat moved by at most 0.11 eV (10% of its mean size), but for one case whose new search missed the lowest heap, by 2.0 eV.", "doubts": ["Some of these results are doubtful; see the notes after them."], "note": "Its flat form's atoms differ in height by 1.7 Å, so that form isn't a level layer.", "energies_eV": {"heaped less flat, for the whole cluster (positive if flat is lower)": {"r²SCAN+rVV10": -1.13, "PBEsol": -0.87, "rev-vdW-DF2": -1.06}, "binding per atom, against lone adatoms": {"r²SCAN+rVV10": 0.92, "PBEsol": 1.18, "rev-vdW-DF2": 1.41}, "binding of the last atom, against a lone adatom": {"r²SCAN+rVV10": 1.52, "PBEsol": 1.63, "rev-vdW-DF2": 1.9}, "energy per atom over the bulk metal": {"r²SCAN+rVV10": 2.15, "PBEsol": 2.2, "rev-vdW-DF2": 2.15}, "binding per atom, against free atoms": {"r²SCAN+rVV10": 4.52, "PBEsol": 5.57, "rev-vdW-DF2": 5.01}, "binding against two clusters, of 3 and 2 atoms": {"r²SCAN+rVV10": 2.64, "PBEsol": 3.12, "rev-vdW-DF2": 3.28}}, "agreement_on_the_sign": {"heaped less flat, for the whole cluster (positive if flat is lower)": "all 3 methods agree", "binding per atom, against lone adatoms": "all 3 methods agree"}, "structures_in_r²SCAN+rVV10": {"surface_cell_ang": [[10.42, 0.0], [-0.04, 10.42]], "flat": {"shape": "three-dimensional", "raised_atoms": 0, "distances_between_neighbours_ang": [2.24, 2.29, 2.31, 2.4, 2.42, 2.42, 3.27, 3.27], "each_atom's_nearest_in_the_slab_ang": ["O 2.03, O 2.16, O 2.23", "O 2.12", "O 2.06", "O 2.04, O 2.18", "O 1.96, O 2.04"], "heights_over_the_clean_slab's_highest_atom_but_H_ang": [-0.93, 0.73, 0.75, -0.05, 0.02], "largest_move_of_a_slab_atom_but_H_ang": 0.63, "bader_charge_e": 2.04, "atoms'_Hirshfeld_moments_muB": [-0.1, 0.8, 1.2, 0.0, 0.1], "moment_of_the_cell_muB": 1.5, "work_function_eV": 4.74, "binding_within_the_cluster_lifted_off_and_frozen_eV": 13.6, "binding_of_that_frozen_cluster_to_the_slab_eV": 7.88, "distance_to_its_periodic_image_ang": 7.1, "atoms_from_its_middle_ang": ["Ru -0.01 1.88 -1.03", "Ru 1.20 0.59 0.62", "Ru -1.20 0.60 0.64", "Ru 1.16 -1.51 -0.15", "Ru -1.15 -1.57 -0.09"], "nearest_slab_atoms_ang": ["O -1.16 -1.37 -2.04", "O -0.76 1.26 -2.82", "O -2.37 -3.20 -0.09", "O 1.42 -1.93 -2.13", "O -2.74 1.68 -0.18", "O 2.66 1.88 -0.20", "O -1.09 3.62 -1.72", "O 2.63 -3.13 -0.13", "O 1.40 3.22 -2.13", "W -2.40 2.07 -1.91", "W -2.28 -3.02 -1.90", "W 0.44 -0.27 -2.54", "O 2.07 0.59 -2.63", "W 2.97 -3.09 -1.87", "W 3.05 2.15 -1.91", "W 0.26 4.78 -2.50", "O -0.72 -4.18 -2.00", "O -3.79 -1.91 -2.15", "O 4.08 -1.56 -1.84"]}, "heaped": {"shape": "three-dimensional", "raised_atoms": 1, "distances_between_neighbours_ang": [2.28, 2.28, 2.28, 2.31, 2.47, 2.49, 2.63, 2.63, 3.23, 3.24], "each_atom's_nearest_in_the_slab_ang": ["O 2.01", "O 2.05, O 2.16", "O 2.00", "O 2.07, O 2.18", "O 4.10"], "heights_over_the_clean_slab's_highest_atom_but_H_ang": [0.94, 0.13, 0.99, 0.16, 2.46], "largest_move_of_a_slab_atom_but_H_ang": 0.36, "bader_charge_e": 1.81, "atoms'_Hirshfeld_moments_muB": [1.1, -0.4, 1.1, -0.5, 2.2], "moment_of_the_cell_muB": 3.6, "work_function_eV": 4.06, "binding_within_the_cluster_lifted_off_and_frozen_eV": 14.18, "binding_of_that_frozen_cluster_to_the_slab_eV": 8.43, "distance_to_its_periodic_image_ang": 8.1, "atoms_from_its_middle_ang": ["Ru 1.09 -1.23 0.00", "Ru -1.03 -1.06 -0.81", "Ru 1.26 1.05 0.06", "Ru -0.89 1.22 -0.78", "Ru -0.44 0.02 1.52"], "nearest_slab_atoms_ang": ["O 2.56 2.09 -1.05", "O 2.26 -2.48 -1.05", "O -1.43 -1.15 -2.82", "O -1.01 1.47 -2.83", "O -2.38 -2.74 -0.97", "O -2.69 2.43 -0.91", "W -2.64 2.57 -2.68", "W -2.59 -2.75 -2.73", "W 0.08 -0.06 -3.42", "O 1.15 -1.55 -3.33", "O 1.54 1.05 -3.33"]}}, "lone_adatom": {"binding_against_the_free_atom_eV": {"r²SCAN+rVV10": 3.6, "PBEsol": 4.39, "rev-vdW-DF2": 3.6}, "in_r²SCAN+rVV10": {"each_atom's_nearest_in_the_slab_ang": ["O 2.07, O 2.16, O 2.31"], "heights_over_the_clean_slab's_highest_atom_but_H_ang": [-0.28], "largest_move_of_a_slab_atom_but_H_ang": 0.63, "bader_charge_e": 0.94, "atoms'_Hirshfeld_moments_muB": [2.7], "moment_of_the_cell_muB": 2.8, "work_function_eV": 5.9}}, "free_atom's_unpaired_electrons": {"r²SCAN+rVV10": 4.0, "PBEsol": 4.0, "rev-vdW-DF2": 4.0, "HSE06+D3(BJ)": 4.0}, "bulk_metal_cohesive_energy_eV": {"r²SCAN+rVV10": 6.67, "PBEsol": 7.77, "rev-vdW-DF2": 7.16}, "clean_slab_in_r²SCAN+rVV10": {"band_edges_from_the_vacuum_on_a_2x2_mesh_through_Gamma_eV": [-8.25, -6.91]}, "other_runs": "Those of the lone adatom, the clean slab and the other references are in this pair's record of two atoms, and each smaller cluster's in its own.", "notes_on_the_results": {"doubts": ["An atom of the flat cluster lies 0.9 Å below the slab's highest atom but H, and so in the surface or a hollow of it.", "The program questioned the state or energy of the lone adatom in HSE06+D3(BJ) (dispersion_reference_change), the flat cluster of 4 in HSE06+D3(BJ) (dispersion_reference_change, excitonic_instability), the heaped cluster of 4 in HSE06+D3(BJ) (dispersion_reference_change) and the clean slab in HSE06+D3(BJ) (dispersion_reference_change)."]}, "run_times": ["relaxations with a learned potential, and not DFT, 5 runs (133 atoms): 1 to 34 s each on one shared H100.", "search for a cluster's structures on the learned potential PET-MAD-S v1.6.0 (133 atoms): 1,801 s on 8 vCPUs (AMD EPYC).", "search for a cluster's structures on the learned potential PET-OMat-S v1.0.0 (133 atoms): 1,296 s on 8 vCPUs (AMD EPYC).", "r²SCAN+rVV10 points of a first look at a cluster, in the DFT code, 13 runs (133 atoms): 596 to 2,541 s each on 8 vCPUs (AMD EPYC, AMD EPYC 9755, Intel Xeon).", "r²SCAN+rVV10 points of a first look at a cluster (first steps chosen on PET-MAD-S v1.6.0, corrected to them), in the DFT code, 13 runs (133 atoms): 629 to 2,115 s each on 8 vCPUs (AMD EPYC, AMD EPYC 9755, Intel Xeon).", "r²SCAN+rVV10 points of a first look at a cluster (first steps chosen on PET-OMat-S v1.0.0, corrected to them), in the DFT code, 10 runs (133 atoms): 538 to 2,055 s each on 8 vCPUs (AMD EPYC, AMD EPYC 9755, Intel Xeon).", "r²SCAN+rVV10 points that relax a cluster, in the DFT code, 4 runs (133 atoms): 465 to 1,938 s each on 8 vCPUs (AMD EPYC, Intel Xeon).", "r²SCAN+rVV10 points that relax a cluster (first steps chosen on PET-MAD-S v1.6.0, corrected to them), in the DFT code, 4 runs (133 atoms): 870 to 1,327 s each on 8 vCPUs (AMD EPYC, AMD EPYC 9755, Intel Xeon).", "r²SCAN+rVV10 points that relax a cluster, with the search for lower states, in the DFT code, 3 runs (133 atoms): 2,676 to 3,374 s each on 16 vCPUs (AMD EPYC, Intel Xeon).", "r²SCAN+rVV10 points that relax a cluster, with the search for lower states (first steps chosen on PET-MAD-S v1.6.0, corrected to them), in the DFT code (133 atoms): 3,024 s on 16 vCPUs (AMD EPYC).", "search for a cluster's structures at the lone adatom's depth, on the learned potential PET-MAD-S v1.6.0 (133 atoms): 286 s on 16 vCPUs (AMD EPYC).", "search for a cluster's structures at the lone adatom's depth, on the learned potential PET-OMat-S v1.0.0 (133 atoms): 242 s on 16 vCPUs (AMD EPYC).", "r²SCAN+rVV10 points that relax a cluster (first steps chosen on PET-OMat-S v1.0.0, corrected to them), in the DFT code (133 atoms): 1,429 s on 8 vCPUs (AMD EPYC).", "PBEsol points that relax a cluster, with the search for lower states, in the DFT code, 2 runs (133 atoms): 1,302 to 1,472 s each on 16 vCPUs (AMD EPYC, Intel Xeon).", "rev-vdW-DF2 points that relax a cluster, with the search for lower states, in the DFT code, 2 runs (133 atoms): 589 to 1,409 s each on 16 vCPUs (AMD EPYC).", "r²SCAN+rVV10 single points of a cluster lifted off its slab, with the search for lower states, in the DFT code, 2 runs (5 atoms): 931 to 1,385 s each on 8 vCPUs (AMD EPYC, Intel Xeon)."]}